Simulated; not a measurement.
{"material": "amorphous ZrO₂ on AlGaAs₂", "family": "amorphous insulators on silicon, germanium and other cubic channels", "design": {"channel": "AlGaAs2", "host": "Zr", "guest": null, "share": 0.1, "nitrogen": 0}, "what": "one periodic stack of amorphous ZrO₂ and AlGaAs₂(001), with two interfaces", "formula": "Al24Ga24Zr42As40O96", "method": "A stack is periodic, with two abrupt interfaces on AlGaAs₂(001), and has no native oxide, interlayer, hydrogen or fixed charge. Both of the channel's faces end in Al and Ga. The insulator has just enough extra anions to take the electrons of the faces' cut bonds. The channel is an unstrained, ordered cell of eight atoms, and not a random alloy. The insulator was melted and quenched between the faces by the learned potential PET-MAD, with every mass set to 25 u, under restraints that keep the channel whole, its back bonds free of anions, the anions apart and the film unpolarised. Then r²SCAN relaxed it for up to about eight steps at one k-point, with the channel's inner planes held, and lined up the two sides by the potentials at their atoms. The insulator's edges are medians over 6 cells of the glass alone, which PET-MAD quenched and r²SCAN relaxed. They are from PBE0 with 1/ε∞ of exact exchange, in one snapshot of PET-MAD's zero-point and 300 K vibrations. The channel's edges are HSE06's at r²SCAN's lattice, with the valence edge raised as spin–orbit coupling raises r²SCAN's. The code is our DFT code, but for the channel's lattice and spin–orbit shift and the glass's ε∞, which are VASP's.", "check_against_measurements": {"summary": "This method failed its check, against internal photoemission from one group on 12 channels and photoemission from seven groups on silicon. Between channels, a change in the insulator's conduction edge over the channel's valence edge was 0.68 eV off (root mean square), where 0.5 was allowed and predicting no change gives 0.70. A change of insulator was 0.69 eV off for electrons, against 0.64, and 0.87 for holes, against 0.92. Without silica, both were about twice as far off as predicting no change. Against internal photoemission, the conduction edges of insulators other than silica lay 0.5 eV too low on silicon, on average, and 0.5 eV too high on germanium. Barriers for holes were 0.7 eV too high on average, and Al₂O₃'s and HfO₂'s on silicon 0.9 to 2.3 eV too high. Nine of the alloy channels weren't compared, SiGe among them. The channel's gap, which the barrier for electrons subtracts, is unchecked, as are the density, the permittivity and the bonds.", "properties": {}}, "caveats": ["The potential feels no long-range field, and it sets where the ions near the interface end up, and so the interface's dipole. Melting eight pairs again in r²SCAN moved their mean barriers by up to 0.7 eV, and the standard errors leave that out.", "A stack has a gap if r²SCAN gives it over 0.3 eV at its one k-point. The others are averaged in, and the mean is unsound if they are the majority.", "By our own rule, a cell is partly crystallised if its cations' strongest Bragg peak is over half a perfect crystal's. Glassy ones have 0.15 to 0.4 of it, and some lie between.", "The hybrid's gaps of these glasses can miss those of real films by about 2 eV either way. Silica's is 9.9 eV against a measured 8.9 (Afanas'ev and Stesmans, 2000)."], "this_stack": {"electron_barrier_ev": 0.88, "hole_barrier_ev": 2.832, "r2scan_gap_at_one_k_point_ev": 2.057}, "mean_of_all_stacks": {"electron_barrier_ev": 0.765, "hole_barrier_ev": 2.947, "percent_with_a_gap": 100.0}, "partly_crystallised": false, "strongest_bragg_peak_of_the_cations": 0.194, "mean_atom_of_the_channel_faces": {"bonds_to_insulator_anions": 1.938, "bonds_to_insulator_cations": 0.062, "bonds_along_the_face": 0.0, "share_with_under_four_bonds": 0.062}, "largest_force_left_ev_angstrom": 0.106, "quench_ps": 13.8, "structure_from_learned_potential": {"lattice_angstrom": [[11.347, 0.0, 0.0], [0.0, 11.347, 0.0], [0.0, 0.0, 30.722]], "sites_fractional": [["Al", 0.9817, 0.9385, 0.4725], ["Ga", 0.2749, 0.2868, 0.464], ["Al", 0.0012, 0.5129, 0.459], ["Ga", 0.2851, 0.7652, 0.4564], ["Al", 0.4735, 0.9861, 0.4621], ["Ga", 0.8118, 0.2857, 0.4671], ["Al", 0.491, 0.4858, 0.4684], ["Ga", 0.7687, 0.7823, 0.4412], ["As", 0.1341, 0.3899, 0.4157], ["As", 0.371, 0.1326, 0.4173], ["As", 0.1303, 0.8734, 0.417], ["As", 0.3916, 0.6191, 0.4155], ["As", 0.638, 0.3738, 0.4235], ["As", 0.9005, 0.1237, 0.4236], ["As", 0.6128, 0.8907, 0.4111], ["As", 0.8783, 0.6263, 0.4094], ["Al", 0.0075, 0.2522, 0.372], ["Ga", 0.2494, 0.0062, 0.3702], ["Al", 0.0077, 0.7551, 0.3676], ["Ga", 0.2553, 0.5059, 0.3683], ["Al", 0.5066, 0.2524, 0.3726], ["Ga", 0.7602, 0.0159, 0.3717], ["Al", 0.5028, 0.7509, 0.3676], ["Ga", 0.7454, 0.4956, 0.3696], ["As", 0.1246, 0.125, 0.3232], ["As", 0.3754, 0.375, 0.3232], ["As", 0.1246, 0.625, 0.3232], ["As", 0.3754, 0.875, 0.3232], ["As", 0.6246, 0.125, 0.3232], ["As", 0.8754, 0.375, 0.3232], ["As", 0.6246, 0.625, 0.3232], ["As", 0.8754, 0.875, 0.3232], ["Al", 0.0, 0.0, 0.277], ["Ga", 0.25, 0.25, 0.277], ["Al", 0.0, 0.5, 0.277], ["Ga", 0.25, 0.75, 0.277], ["Al", 0.5, 0.0, 0.277], ["Ga", 0.75, 0.25, 0.277], ["Al", 0.5, 0.5, 0.277], ["Ga", 0.75, 0.75, 0.277], ["As", 0.1246, 0.375, 0.2308], ["As", 0.3754, 0.125, 0.2308], ["As", 0.1246, 0.875, 0.2308], ["As", 0.3754, 0.625, 0.2308], ["As", 0.6246, 0.375, 0.2308], ["As", 0.8754, 0.125, 0.2308], ["As", 0.6246, 0.875, 0.2308], ["As", 0.8754, 0.625, 0.2308], ["Al", 0.0, 0.25, 0.1847], ["Ga", 0.25, 0.0, 0.1847], ["Al", 0.0, 0.75, 0.1847], ["Ga", 0.25, 0.5, 0.1847], ["Al", 0.5, 0.25, 0.1847], ["Ga", 0.75, 0.0, 0.1847], ["Al", 0.5, 0.75, 0.1847], ["Ga", 0.75, 0.5, 0.1847], ["As", 0.1246, 0.125, 0.1385], ["As", 0.3754, 0.375, 0.1385], ["As", 0.1246, 0.625, 0.1385], ["As", 0.3754, 0.875, 0.1385], ["As", 0.6246, 0.125, 0.1385], ["As", 0.8754, 0.375, 0.1385], ["As", 0.6246, 0.625, 0.1385], ["As", 0.8754, 0.875, 0.1385], ["Al", 0.9985, 0.0003, 0.0937], ["Ga", 0.2595, 0.2403, 0.0938], ["Al", 0.9994, 0.4983, 0.092], ["Ga", 0.2525, 0.7476, 0.0912], ["Al", 0.5008, 0.9993, 0.0892], ["Ga", 0.7455, 0.2518, 0.0873], ["Al", 0.5033, 0.4971, 0.0886], ["Ga", 0.7563, 0.7439, 0.0908], ["As", 0.1221, 0.3563, 0.0531], ["As", 0.3812, 0.1301, 0.0401], ["As", 0.1273, 0.8836, 0.0485], ["As", 0.3677, 0.6164, 0.0429], ["As", 0.6275, 0.3797, 0.0357], ["As", 0.8719, 0.1111, 0.0445], ["As", 0.625, 0.864, 0.0437], ["As", 0.8861, 0.6244, 0.0421], ["Al", 0.0135, 0.2269, 0.0032], ["Ga", 0.2261, 0.0245, 0.999], ["Al", 0.0107, 0.7654, 0.9986], ["Ga", 0.2532, 0.4544, 0.0039], ["Al", 0.4762, 0.2757, 0.9869], ["Ga", 0.7751, 0.9602, 0.9983], ["Al", 0.5145, 0.7255, 0.9975], ["Ga", 0.7456, 0.5312, 0.9891], ["O", 0.3915, 0.3334, 0.7913], ["O", 0.1153, 0.1371, 0.9743], ["O", 0.4121, 0.5222, 0.6829], ["O", 0.4858, 0.5349, 0.7804], ["O", 0.5925, 0.2781, 0.5591], ["O", 0.5284, 0.0103, 0.7249], ["O", 0.7055, 0.6663, 0.8148], ["Zr", 0.3802, 0.8132, 0.553], ["O", 0.9503, 0.5771, 0.8101], ["O", 0.5792, 0.2298, 0.7489], ["O", 0.0217, 0.8477, 0.8012], ["Zr", 0.1189, 0.0175, 0.7949], ["Zr", 0.9204, 0.0495, 0.6765], ["O", 0.6668, 0.9211, 0.7852], ["O", 0.9563, 0.7753, 0.6725], ["O", 0.8446, 0.8245, 0.7413], ["Zr", 0.3746, 0.918, 0.7331], ["O", 0.18, 0.2564, 0.5095], ["O", 0.1212, 0.5123, 0.8775], ["Zr", 0.7601, 0.282, 0.7446], ["O", 0.8342, 0.3898, 0.6025], ["Zr", 0.2507, 0.4649, 0.6573], ["Zr", 0.4629, 0.3992, 0.561], ["O", 0.683, 0.4109, 0.7961], ["O", 0.4084, 0.5072, 0.8617], ["O", 0.2071, 0.6171, 0.798], ["Zr", 0.3303, 0.1911, 0.8247], ["O", 0.0639, 0.961, 0.6563], ["Zr", 0.4452, 0.3791, 0.7299], ["Zr", 0.6584, 0.5754, 0.761], ["O", 0.1943, 0.625, 0.6472], ["O", 0.3995, 0.0455, 0.792], ["O", 0.9723, 0.0846, 0.8221], ["O", 0.0381, 0.5922, 0.5059], ["O", 0.5451, 0.0325, 0.6319], ["O", 0.7781, 0.5939, 0.5489], ["Zr", 0.6573, 0.9181, 0.607], ["Zr", 0.9816, 0.413, 0.9233], ["Zr", 0.5358, 0.3954, 0.8331], ["Zr", 0.7146, 0.4393, 0.6524], ["Zr", 0.6354, 0.8269, 0.8426], ["O", 0.8372, 0.5281, 0.9373], ["O", 0.181, 0.2947, 0.6442], ["O", 0.1217, 0.7312, 0.9611], ["O", 0.8463, 0.8748, 0.4766], ["Zr", 0.8911, 0.2423, 0.8405], ["O", 0.5824, 0.4993, 0.6073], ["Zr", 0.1122, 0.0858, 0.9075], ["Zr", 0.1019, 0.7376, 0.5437], ["O", 0.614, 0.6812, 0.7094], ["Zr", 0.2678, 0.7787, 0.9311], ["O", 0.9284, 0.314, 0.9701], ["O", 0.4341, 0.6843, 0.5951], ["O", 0.203, 0.1653, 0.7698], ["O", 0.3774, 0.234, 0.5674], ["O", 0.048, 0.3792, 0.5829], ["Zr", 0.777, 0.7475, 0.6838], ["Zr", 0.5155, 0.6237, 0.9096], ["Zr", 0.0199, 0.6236, 0.6525], ["O", 0.7601, 0.2057, 0.8805], ["O", 0.6292, 0.5014, 0.8801], ["O", 0.6276, 0.4285, 0.7124], ["O", 0.3932, 0.8686, 0.4843], ["O", 0.8877, 0.8434, 0.9772], ["O", 0.5226, 0.0728, 0.5033], ["Zr", 0.9861, 0.3139, 0.6452], ["O", 0.8045, 0.9067, 0.8505], ["Zr", 0.8459, 0.9629, 0.7889], ["O", 0.3878, 0.8166, 0.6787], ["O", 0.312, 0.4335, 0.594], ["O", 0.8215, 0.5731, 0.7346], ["Zr", 0.6373, 0.1074, 0.904], ["O", 0.2317, 0.7542, 0.8685], ["Zr", 0.7604, 0.2219, 0.5814], ["O", 0.8818, 0.4159, 0.8661], ["O", 0.0579, 0.6438, 0.7284], ["Zr", 0.9236, 0.4918, 0.5506], ["Zr", 0.369, 0.6565, 0.8127], ["Zr", 0.621, 0.6436, 0.5672], ["O", 0.6562, 0.2671, 0.6414], ["O", 0.2895, 0.2825, 0.8786], ["O", 0.3424, 0.6002, 0.9305], ["O", 0.605, 0.6167, 0.9715], ["O", 0.3957, 0.3809, 0.4925], ["O", 0.9343, 0.7012, 0.8836], ["Zr", 0.1993, 0.2717, 0.5719], ["Zr", 0.0344, 0.8175, 0.7334], ["O", 0.2871, 0.046, 0.6818], ["Zr", 0.0854, 0.6624, 0.843], ["O", 0.5426, 0.1946, 0.946], ["O", 0.9014, 0.4213, 0.4862], ["O", 0.5805, 0.8202, 0.554], ["O", 0.9977, 0.9635, 0.9053], ["Zr", 0.2703, 0.4431, 0.906], ["O", 0.6415, 0.7418, 0.6307], ["O", 0.7018, 0.7359, 0.8969], ["O", 0.4481, 0.7846, 0.9507], ["O", 0.8222, 0.5939, 0.6513], ["O", 0.2625, 0.3774, 0.7184], ["O", 0.7644, 0.1413, 0.7937], ["O", 0.1954, 0.9046, 0.7481], ["O", 0.0361, 0.191, 0.6923], ["O", 0.8945, 0.1618, 0.6242], ["O", 0.1458, 0.4432, 0.9554], ["Zr", 0.2171, 0.9753, 0.6244], ["O", 0.977, 0.0069, 0.741], ["O", 0.4227, 0.244, 0.6875], ["O", 0.4171, 0.7849, 0.7732], ["O", 0.2069, 0.0618, 0.8506], ["O", 0.0016, 0.6343, 0.5862], ["O", 0.0494, 0.4601, 0.6792], ["O", 0.5219, 0.2145, 0.8427], ["O", 0.8472, 0.3569, 0.6911], ["Zr", 0.7996, 0.5776, 0.8673], ["O", 0.9121, 0.3333, 0.7788], ["Zr", 0.5756, 0.0776, 0.7906], ["Zr", 0.8611, 0.8511, 0.9096], ["Zr", 0.576, 0.1442, 0.6835], ["O", 0.4834, 0.7348, 0.8593], ["O", 0.7591, 0.1311, 0.7054], ["O", 0.38, 0.9749, 0.5775], ["Zr", 0.4754, 0.6798, 0.6601], ["Zr", 0.5027, 0.1111, 0.5629], ["O", 0.259, 0.711, 0.514], ["O", 0.0233, 0.2417, 0.8899], ["O", 0.0513, 0.8852, 0.5188], ["O", 0.2399, 0.9631, 0.9419], ["O", 0.7357, 0.9861, 0.9391], ["O", 0.6927, 0.0566, 0.5696], ["O", 0.7839, 0.9198, 0.6529], ["O", 0.367, 0.3751, 0.9684], ["O", 0.2143, 0.8191, 0.5875], ["Zr", 0.9676, 0.5016, 0.7524], ["O", 0.5306, 0.5457, 0.5204], ["Zr", 0.218, 0.2032, 0.7025], ["O", 0.8176, 0.241, 0.5237], ["O", 0.1648, 0.1072, 0.5906], ["O", 0.5742, 0.9933, 0.8581]]}, "structure_after_r2scan": {"lattice_angstrom": [[11.347, 0.0, 0.0], [0.0, 11.347, 0.0], [0.0, 0.0, 30.722]], "sites_fractional": [["Al", 0.9785, 0.9345, 0.4731], ["Ga", 0.2721, 0.286, 0.4644], ["Al", 0.0034, 0.5144, 0.4573], ["Ga", 0.2799, 0.7636, 0.4574], ["Al", 0.4702, 0.9842, 0.4631], ["Ga", 0.8036, 0.2894, 0.4696], ["Al", 0.4858, 0.4862, 0.47], ["Ga", 0.7634, 0.7805, 0.4431], ["As", 0.1357, 0.3893, 0.4152], ["As", 0.3693, 0.1321, 0.4181], ["As", 0.1281, 0.8737, 0.4178], ["As", 0.3885, 0.6193, 0.4165], ["As", 0.6332, 0.3752, 0.4245], ["As", 0.8951, 0.1253, 0.4269], ["As", 0.6091, 0.8888, 0.412], ["As", 0.8766, 0.6297, 0.4099], ["Al", 0.005, 0.2512, 0.373], ["Ga", 0.2491, 0.0055, 0.3703], ["Al", 0.0071, 0.7558, 0.3676], ["Ga", 0.2557, 0.5059, 0.3678], ["Al", 0.505, 0.2519, 0.3729], ["Ga", 0.7589, 0.0146, 0.3729], ["Al", 0.5007, 0.7493, 0.3679], ["Ga", 0.7448, 0.4956, 0.3701], ["As", 0.1246, 0.125, 0.3232], ["As", 0.3754, 0.375, 0.3232], ["As", 0.1246, 0.625, 0.3232], ["As", 0.3754, 0.875, 0.3232], ["As", 0.6246, 0.125, 0.3232], ["As", 0.8754, 0.375, 0.3232], ["As", 0.6246, 0.625, 0.3232], ["As", 0.8754, 0.875, 0.3232], ["Al", 0.0, 0.0, 0.277], ["Ga", 0.25, 0.25, 0.277], ["Al", 0.0, 0.5, 0.277], ["Ga", 0.25, 0.75, 0.277], ["Al", 0.5, 0.0, 0.277], ["Ga", 0.75, 0.25, 0.277], ["Al", 0.5, 0.5, 0.277], ["Ga", 0.75, 0.75, 0.277], ["As", 0.1246, 0.375, 0.2308], ["As", 0.3754, 0.125, 0.2308], ["As", 0.1246, 0.875, 0.2308], ["As", 0.3754, 0.625, 0.2308], ["As", 0.6246, 0.375, 0.2308], ["As", 0.8754, 0.125, 0.2308], ["As", 0.6246, 0.875, 0.2308], ["As", 0.8754, 0.625, 0.2308], ["Al", 0.0, 0.25, 0.1847], ["Ga", 0.25, 0.0, 0.1847], ["Al", 0.0, 0.75, 0.1847], ["Ga", 0.25, 0.5, 0.1847], ["Al", 0.5, 0.25, 0.1847], ["Ga", 0.75, 0.0, 0.1847], ["Al", 0.5, 0.75, 0.1847], ["Ga", 0.75, 0.5, 0.1847], ["As", 0.1246, 0.125, 0.1385], ["As", 0.3754, 0.375, 0.1385], ["As", 0.1246, 0.625, 0.1385], ["As", 0.3754, 0.875, 0.1385], ["As", 0.6246, 0.125, 0.1385], ["As", 0.8754, 0.375, 0.1385], ["As", 0.6246, 0.625, 0.1385], ["As", 0.8754, 0.875, 0.1385], ["Al", 0.9974, 0.0007, 0.0935], ["Ga", 0.2576, 0.2413, 0.0941], ["Al", 0.9977, 0.4994, 0.0922], ["Ga", 0.2505, 0.7489, 0.092], ["Al", 0.4988, 0.0008, 0.0895], ["Ga", 0.7438, 0.2523, 0.088], ["Al", 0.5012, 0.4977, 0.089], ["Ga", 0.7545, 0.7454, 0.0914], ["As", 0.1186, 0.3561, 0.0537], ["As", 0.3756, 0.1289, 0.0404], ["As", 0.1247, 0.8815, 0.0482], ["As", 0.3622, 0.6159, 0.0441], ["As", 0.6221, 0.3778, 0.0362], ["As", 0.8668, 0.1102, 0.045], ["As", 0.6204, 0.8636, 0.0446], ["As", 0.8809, 0.6238, 0.0424], ["Al", 0.0085, 0.2271, 0.0045], ["Ga", 0.2203, 0.0234, 0.9989], ["Al", 0.0039, 0.7645, 0.9991], ["Ga", 0.2467, 0.4569, 0.0045], ["Al", 0.4667, 0.2751, 0.9884], ["Ga", 0.7692, 0.9589, 0.9994], ["Al", 0.5065, 0.7259, 0.9995], ["Ga", 0.7363, 0.5303, 0.9908], ["O", 0.3745, 0.3334, 0.7922], ["O", 0.1086, 0.1362, 0.9752], ["O", 0.397, 0.5215, 0.6836], ["O", 0.4684, 0.5346, 0.7828], ["O", 0.5793, 0.2786, 0.5624], ["O", 0.513, 0.0088, 0.7262], ["O", 0.6903, 0.664, 0.8167], ["Zr", 0.3707, 0.81, 0.5534], ["O", 0.9367, 0.5706, 0.8106], ["O", 0.5627, 0.2286, 0.7502], ["O", 0.0065, 0.8458, 0.8048], ["Zr", 0.1025, 0.0169, 0.7944], ["Zr", 0.911, 0.0437, 0.6769], ["O", 0.6495, 0.9191, 0.7873], ["O", 0.9462, 0.7792, 0.6765], ["O", 0.8279, 0.8205, 0.7452], ["Zr", 0.3584, 0.9151, 0.7338], ["O", 0.1735, 0.2543, 0.5088], ["O", 0.1074, 0.5065, 0.8789], ["Zr", 0.7438, 0.2782, 0.7474], ["O", 0.8265, 0.3913, 0.6091], ["Zr", 0.2354, 0.4658, 0.6577], ["Zr", 0.4505, 0.4007, 0.5626], ["O", 0.6663, 0.4108, 0.7983], ["O", 0.3925, 0.5057, 0.8632], ["O", 0.1899, 0.6182, 0.7985], ["Zr", 0.3143, 0.1899, 0.8253], ["O", 0.0475, 0.9657, 0.6499], ["Zr", 0.4285, 0.379, 0.731], ["Zr", 0.6393, 0.5759, 0.7628], ["O", 0.1816, 0.6273, 0.6486], ["O", 0.3832, 0.0434, 0.7931], ["O", 0.9558, 0.0833, 0.8221], ["O", 0.0329, 0.5804, 0.5075], ["O", 0.5381, 0.0335, 0.6318], ["O", 0.7687, 0.5825, 0.5492], ["Zr", 0.6512, 0.9193, 0.6065], ["Zr", 0.9699, 0.4131, 0.9254], ["Zr", 0.5191, 0.3945, 0.8346], ["Zr", 0.7061, 0.4443, 0.657], ["Zr", 0.6206, 0.8249, 0.8446], ["O", 0.8254, 0.5271, 0.9387], ["O", 0.169, 0.2913, 0.6441], ["O", 0.1117, 0.7301, 0.9605], ["O", 0.8374, 0.8842, 0.4754], ["Zr", 0.8761, 0.2407, 0.8435], ["O", 0.5744, 0.5023, 0.6109], ["Zr", 0.1018, 0.0846, 0.9084], ["Zr", 0.0928, 0.7247, 0.5448], ["O", 0.5991, 0.6826, 0.7109], ["Zr", 0.2587, 0.7767, 0.9315], ["O", 0.9211, 0.3165, 0.9732], ["O", 0.4269, 0.6838, 0.5957], ["O", 0.1887, 0.1629, 0.7696], ["O", 0.367, 0.235, 0.5683], ["O", 0.033, 0.367, 0.5819], ["Zr", 0.7634, 0.7499, 0.6865], ["Zr", 0.5044, 0.6227, 0.9122], ["Zr", 0.0059, 0.6268, 0.6527], ["O", 0.744, 0.2016, 0.8823], ["O", 0.6141, 0.4989, 0.8822], ["O", 0.6113, 0.4298, 0.7147], ["O", 0.3868, 0.8685, 0.4854], ["O", 0.8799, 0.8421, 0.9782], ["O", 0.5157, 0.0728, 0.5045], ["Zr", 0.9753, 0.3112, 0.6464], ["O", 0.7894, 0.9059, 0.8521], ["Zr", 0.8293, 0.9623, 0.7907], ["O", 0.3771, 0.813, 0.6804], ["O", 0.2983, 0.4343, 0.5947], ["O", 0.8018, 0.5753, 0.7365], ["Zr", 0.6231, 0.1021, 0.9063], ["O", 0.2222, 0.7449, 0.8686], ["Zr", 0.7447, 0.2288, 0.5863], ["O", 0.8668, 0.4131, 0.8686], ["O", 0.0402, 0.6336, 0.7293], ["Zr", 0.9071, 0.4702, 0.5475], ["Zr", 0.3501, 0.6577, 0.8157], ["Zr", 0.616, 0.6416, 0.5691], ["O", 0.6459, 0.2707, 0.6445], ["O", 0.2733, 0.279, 0.8799], ["O", 0.3314, 0.5982, 0.9328], ["O", 0.5952, 0.6155, 0.9735], ["O", 0.3899, 0.3815, 0.4939], ["O", 0.9195, 0.6976, 0.8843], ["Zr", 0.1874, 0.2687, 0.5713], ["Zr", 0.0178, 0.8053, 0.7394], ["O", 0.2717, 0.0413, 0.6818], ["Zr", 0.07, 0.6552, 0.8445], ["O", 0.5305, 0.1918, 0.9478], ["O", 0.9009, 0.4201, 0.4801], ["O", 0.5769, 0.8186, 0.5548], ["O", 0.9864, 0.9625, 0.9066], ["Zr", 0.2585, 0.4402, 0.9073], ["O", 0.6314, 0.7451, 0.6324], ["O", 0.6879, 0.7334, 0.8986], ["O", 0.4377, 0.7828, 0.9528], ["O", 0.8099, 0.5991, 0.6537], ["O", 0.2476, 0.3753, 0.7183], ["O", 0.7458, 0.1385, 0.7959], ["O", 0.1779, 0.8989, 0.7489], ["O", 0.0243, 0.1883, 0.6936], ["O", 0.8791, 0.1615, 0.6265], ["O", 0.1357, 0.4435, 0.957], ["Zr", 0.206, 0.9728, 0.6229], ["O", 0.9634, 0.9995, 0.7414], ["O", 0.4086, 0.2409, 0.6889], ["O", 0.3986, 0.7851, 0.7757], ["O", 0.1903, 0.0609, 0.8504], ["O", 0.9905, 0.6249, 0.5874], ["O", 0.0382, 0.4602, 0.6769], ["O", 0.5033, 0.2129, 0.843], ["O", 0.8382, 0.3611, 0.6969], ["Zr", 0.7838, 0.5737, 0.8687], ["O", 0.8937, 0.3288, 0.7822], ["Zr", 0.5587, 0.0756, 0.7924], ["Zr", 0.8505, 0.8489, 0.9106], ["Zr", 0.5631, 0.1417, 0.6853], ["O", 0.47, 0.7331, 0.8619], ["O", 0.7434, 0.1302, 0.7074], ["O", 0.3716, 0.9727, 0.5779], ["Zr", 0.4653, 0.6774, 0.6608], ["Zr", 0.491, 0.1106, 0.5638], ["O", 0.2526, 0.7061, 0.5144], ["O", 0.0086, 0.2389, 0.8921], ["O", 0.0402, 0.8707, 0.5192], ["O", 0.2316, 0.9611, 0.9416], ["O", 0.7242, 0.9829, 0.9406], ["O", 0.6867, 0.0631, 0.5701], ["O", 0.7723, 0.9198, 0.6546], ["O", 0.3585, 0.3746, 0.9692], ["O", 0.2066, 0.8158, 0.5872], ["Zr", 0.9459, 0.4942, 0.7519], ["O", 0.5229, 0.5449, 0.5225], ["Zr", 0.2069, 0.2007, 0.7023], ["O", 0.8098, 0.293, 0.5313], ["O", 0.1564, 0.1041, 0.5881], ["O", 0.5581, 0.991, 0.86]]}, "definitions": "The barrier for holes is the channel's valence edge less the insulator's, and that for electrons is the insulator's conduction edge less the channel's. By our own rule, the glass's valence edge passes over one filled level for every 20 anions, which in oxides usually puts it 0.2 to 0.7 eV under the highest, and with nitrogen can put it further. Its conduction edge passes over up to as many empty levels that are spread over fewer than ten atoms.", "run_times": ["r²SCAN and HSE06 on the channel's crystal in our DFT code (8 atoms): 41 s on 16 vCPUs (AMD EPYC).", "melt, quench and vibrations of the glass with PET-MAD, 6 runs (99 atoms): 888 to 1,535 s each on 4 vCPUs (AMD EPYC, Intel Xeon).", "r²SCAN relaxation of the glass in our DFT code, 6 runs (99 atoms): 70 to 394 s each on 16 vCPUs (AMD EPYC, Intel Xeon).", "levels of the glass in our DFT code, once with HSE06 and twice with dielectric-dependent PBE0, 6 runs (99 atoms): 195 to 486 s each on 16 vCPUs (AMD EPYC, Intel Xeon).", "melt and quench of the insulator on the channel with PET-MAD, 10 runs (226 atoms): 1,112 to 1,556 s each on 16 vCPUs (AMD EPYC, Intel Xeon).", "r²SCAN relaxation of the stack in our DFT code, 10 runs (226 atoms): 187 to 436 s each on 16 vCPUs (AMD EPYC, Intel Xeon)."]}